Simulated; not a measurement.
{"formula": "RbZnRhF6", "space_group": "Imma", "property": "spin–orbit splittings at the band edges", "method": {"name": "r²SCAN with spin–orbit coupling", "program": "dft", "known_error": "In our tests on 11 semiconductors with no atom heavier than tellurium, r²SCAN's split-off energies were typically 5% under the measured ones (in Carrier and Wei, arXiv:cond-mat/0403409), while its gaps are usually too narrow, and its spin splittings have had only one test against measurement (Sakano et al., arXiv:1205.3005)."}, "notes": ["The bands, and so the gap, were made self-consistent with spin–orbit coupling, with no atom moved.", "The crystal has an inversion, which with time reversal keeps every level twofold, so no band's spins are split.", "The remaining notes are on the crystal's structure and ground state.", "In our tests on compounds of Rh, Ir, Pd, Pt or Au with oxygen or a halogen, the gap in r²SCAN was typically 30 to 50% narrower than HSE06's, which may itself be too wide."], "structure": {"cell": {"a": 7.27, "b": 7.262, "c": 10.525}, "sites": [["Rb", "4e", 0, 0.25, 0.5988], ["Zn", "4c", 0.25, 0.25, 0.25], ["Rh", "4a", 0, 0, 0], ["F", "4e", 0, 0.25, 0.3174], ["F", "4e", 0, 0.25, 0.9233], ["F", "16j", 0.2024, 0.0462, 0.121]], "relaxed_in": "r²SCAN", "starting_structure": "a calculated one from the Alexandria database"}, "values": {"r²SCAN_gap_without_the_coupling_eV": 1.81, "r²SCAN_gap_with_the_coupling_eV": 1.75, "valence_top_at": "Γ", "conduction_bottom_at": "Γ", "valence_spin_splitting_meV": 0, "valence_spin_splitting_coefficient_α_eV_Å": 0, "conduction_spin_splitting_meV": 0, "conduction_spin_splitting_coefficient_α_eV_Å": 0}, "ground_state": {"method": "r²SCAN", "program": "dft", "energy_above_hull_meV_per_atom": 0, "magnetic_order": "none"}, "notes_on_the_results": {"notes": ["Without the coupling, neither edge is a threefold level that lies clear of the other bands, so no split-off energy is given."]}, "run_times": {"this_property": ["r²SCAN+SOC single point with band energies (18 atoms, 48 k-points, with a search for the band edges over many further k-points): 16 s on 16 vCPUs (AMD EPYC)."]}}